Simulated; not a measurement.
{"formula": "Rb3FeS3", "space_group": "P2_1/c", "property": "electric field gradients and quadrupole couplings", "method": {"name": "r²SCAN+rVV10", "program": "dft", "known_error": "In our tests on 74 crystals, none a known magnet or with a U, 83 quadrupole couplings lay typically 10% from the measured ones, but small ones can be far off, and in four salts with nearly degenerate d orbitals Fe's Mössbauer splittings were mostly 1.6 to 3 times too large."}, "notes": ["The gradients are for atoms at rest. Vzz is the tensor's principal value of largest size. A coupling is the size of eQVzz/h, for the isotope's tabulated quadrupole moment Q (Stone, IAEA, INDC(NDS)-0833, 2021). A site's number counts its element's sites in the structure's order.", "The gradients are those of the magnetic state, whose order, uneven filling of the orbitals or slight distortion can give a site a gradient or an asymmetry that the structure's symmetry forbids. Where it makes a site's atoms differ, the largest is given. An NQR line leaves out the hyperfine field of that order, which would split it.", "The remaining notes are on the crystal's structure and ground state.", "Without a U, the gap in r²SCAN+rVV10 of a compound with moments on an open d shell can be several times too narrow.", "r²SCAN+rVV10 can choose the wrong magnetic order, or give one to a crystal that really has none."], "caution": "Some of these results are doubtful; see the notes after them.", "structure": {"cell": {"a": 7.924, "b": 12.754, "c": 10.262, "beta": 127.07}, "sites": [["Rb", "4e", 0.1121, 0.1349, 0.4853], ["Rb", "4e", 0.1441, 0.0758, 0.8886], ["Rb", "4e", 0.3725, 0.6874, 0.578], ["Fe", "4e", 0.4379, 0.0557, 0.3491], ["S", "4e", 0.1509, 0.1602, 0.196], ["S", "4e", 0.3603, 0.6096, 0.883], ["S", "4e", 0.3815, 0.5531, 0.2553]], "relaxed_in": "r²SCAN+rVV10", "starting_structure": "a calculated one from the Materials Project"}, "values": {"sites": {"Rb1": {"Vzz_1e21_V_per_m2": 2.61, "asymmetry": 0.39, "Vzz_axis": "at 75° to its shortest bond (to S)", "isotope": "87Rb", "quadrupole_coupling_size_MHz": 8.41, "highest_NQR_line_MHz": 4.31}, "Rb2": {"Vzz_1e21_V_per_m2": 6.1, "asymmetry": 0.5, "Vzz_axis": "at 88° to its shortest bond (to S)", "isotope": "87Rb", "quadrupole_coupling_size_MHz": 19.7, "highest_NQR_line_MHz": 10.2}, "Rb3": {"Vzz_1e21_V_per_m2": -3.53, "asymmetry": 0.59, "Vzz_axis": "towards a neighbouring S", "isotope": "87Rb", "quadrupole_coupling_size_MHz": 11.4, "highest_NQR_line_MHz": 6.02}, "Fe": {"Vzz_1e21_V_per_m2": 3.86, "asymmetry": 0.41}, "S1": {"Vzz_1e21_V_per_m2": 3.66, "asymmetry": 0.92, "isotope": "33S", "quadrupole_coupling_size_MHz": 6.14, "highest_NQR_line_MHz": 3.48}, "S2": {"Vzz_1e21_V_per_m2": -4.72, "asymmetry": 0.22, "isotope": "33S", "quadrupole_coupling_size_MHz": 7.92, "highest_NQR_line_MHz": 3.99}, "S3": {"Vzz_1e21_V_per_m2": 3.55, "asymmetry": 0.45, "isotope": "33S", "quadrupole_coupling_size_MHz": 5.95, "highest_NQR_line_MHz": 3.08}}}, "ground_state": {"method": "r²SCAN+rVV10", "program": "dft", "energy_above_hull_meV_per_atom": 0, "magnetic_order": "antiferromagnetic"}, "notes_on_the_results": {"notes": ["Where the asymmetry is near 1, Vzz's sign and axis say little."]}, "run_times": {"this_property": ["r²SCAN+rVV10 single point with electric field gradients (56 atoms, 36 k-points, spin-polarised): 2.1 min on 16 vCPUs (AMD EPYC)."]}}